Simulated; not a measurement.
{"formula": "MoSe2", "space_group": "P6_3/mmc", "property": "a dopant's or impurity's charge states, levels and formation energy", "of": {"defect": "Ni on Mo's site"}, "series": ["Guests on Mo's site in MoSe2 (P6_3/mmc)", "Ni on Mo's site in different crystals"], "results": {"r²SCAN+rVV10": {"method": {"name": "r²SCAN+rVV10 supercell at one k-point, searched from several starting structures in PBEsol, corrected for its size, and set against HSE06's band edges, with the energies of the states that are stable or nearly so from a larger supercell of 114 atoms at four k-points", "program": "VASP 6.6.1 for the supercells and the alignment of the band edges, and our DFT code for the host's permittivities, gap in HSE06 and competing phases, with our own scripts for the search, the relaxations and the size correction", "known_error": "As it's run here, against 45 measured levels of 3d metals on a site (19 in Si or Ge), this method was 0.21 eV off on average, or 17% of the gap (101% at worst), and mostly too high, where guessing mid-gap is 24% off. Any that it didn't find in the gap (8) count as at its edge. That missed our pass mark, since it often mistook the change from one guest to another. As it's run here, 30 levels of 3d metals were 0.19 eV from measured ones on average, or 22% of their mean depth, and mostly too high. Any that it didn't find in the gap (1) count as at its edge. The tests of the method as it's run here weren't blind: the calculation, and our rules for which values count, were refined after results on those cases had been seen, though nothing was fitted to them. With earlier builds and no larger supercell, a blind test passed our mark on 28 levels of Ti to Cu, nearly all in tetrahedral semiconductors, whose depths were 0.18 eV from measured ones on average (21% of the mean depth), though both in gaps of over 3.5 eV were 0.8 eV too high. Formation energies were checked only for 8 interstitial 3d metals in Si, and were 0.43 eV (16%) from measured ones on average, and mostly too low.", "formation_energies": "They are VASP's, all raised by 0.02 eV, which is our DFT code's difference from it on single points at a charge of −1, each with its own elements. That is because VASP's PAW files here are lighter."}, "values": {"host_band_gap_in_HSE06_eV": 1.39, "stable_charges": [1, 0, -1, -2], "transition_levels": [{"charges": "+1/0", "above_valence_band_eV": 0.25, "below_conduction_band_eV": 1.14}, {"charges": "0/-1", "above_valence_band_eV": 0.57, "below_conduction_band_eV": 0.82}, {"charges": "-1/-2", "above_valence_band_eV": 1.05, "below_conduction_band_eV": 0.34}], "formation_energy_with_fermi_level_at_valence_band_top_eV": {"+2": 2.85, "+1": 2.43, "0": 2.68, "-1": 3.25, "-2": 4.31, "-3": 6.08}, "formation_energy_with_fermi_level_in_mid_gap_eV": 2.56, "growth_for_these_energies": {"favours_the_defect": "most", "chemical_potentials_from_elements_at_0_K_eV": {"Ni": -0.5, "Mo": -1.7}, "in_equilibrium_with": ["solid NiSe₂ from the Materials Project"]}, "capture_of_a_carrier": {"check_of_the_relaxation_energy": {"method": "r²SCAN+rVV10 in VASP, on its own structures, corrected for each cell's size", "in_the_first_supercell_at_one_k_point_eV": 0.05, "in_114_atoms_with_four_k_points_eV": 0.03}, "charge_before": 0, "captures": "electron", "zero_phonon_line_eV": 0.82, "relaxation_energy_eV": 0.05, "mean_phonon_energy_meV": null, "huang_rhys_factor": null, "classical_barrier_to_nonradiative_capture_eV": null, "emission_peak_if_radiative_eV": 0.77, "emission_width_at_300_K_eV": 0.12}}, "bader_charges": {"method": "Bader's partition of r²SCAN+rVV10's density in our DFT code, on VASP's structures and spins, in units of e. They are usually much smaller than formal charges.", "by_the_cell's_charge": {"+1": {"guest": 0.43, "atom_that_it_replaces": 1.07, "nearest_neighbours": [{"element": "Se", "count": 6, "mean_charge": -0.41, "in_the_perfect_crystal": -0.53}]}, "0": {"guest": 0.38, "atom_that_it_replaces": 1.07, "nearest_neighbours": [{"element": "Se", "count": 5, "mean_charge": -0.44, "in_the_perfect_crystal": -0.53}]}, "−1": {"guest": 0.38, "atom_that_it_replaces": 1.07, "nearest_neighbours": [{"element": "Se", "count": 5, "mean_charge": -0.47, "in_the_perfect_crystal": -0.53}]}, "−2": {"guest": 0.37, "atom_that_it_replaces": 1.07, "nearest_neighbours": [{"element": "Se", "count": 5, "mean_charge": -0.5, "in_the_perfect_crystal": -0.53}]}}}, "second_code": {"method": "Our DFT code repeated the stable states in r²SCAN+rVV10 as single points on VASP's structures and spins, with its own PAW files and its own energies of the elements. It then searched each for a lower electronic state, with the spin free and the atoms held. The structures, the band edges, any change in a larger supercell and any hydrogen-like estimate are taken from the first calculation, so those aren't checked.", "levels_above_valence_band": {"(+1/0)": {"VASP_eV": 0.25, "dft_eV": 0.26, "difference_as_percent_of_the_gap": 0.7}, "(0/−1)": {"VASP_eV": 0.57, "dft_eV": 0.57, "difference_as_percent_of_the_gap": 0.1}, "(−1/−2)": {"VASP_eV": 1.05, "dft_eV": 1.07, "difference_as_percent_of_the_gap": 1.1}}, "formation_energy_from_the_elements_in_mid_gap": {"VASP_eV": 3.74, "dft_eV": 3.76, "difference_as_percent": 0.5}, "search_by_charge": {"+1": "It found no state more than 0.05 eV lower.", "0": "It found no state more than 0.05 eV lower.", "−1": "It found no state more than 0.05 eV lower.", "−2": "It found no state more than 0.05 eV lower."}}, "g0w0": {"method": "Our DFT code ran G₀W₀ from r²SCAN, without spin–orbit coupling, on the host's own cell, with a k-mesh of 5×5×2, and on the defect's closed shells, with the supercell's 54 sites and one k-point. A closed shell's quasiparticle gives the level with the atoms held, and our own code corrects that for the cell's size, taking its charge as a point. It also adds the change that treating the layers as dielectric slabs makes to r²SCAN+rVV10's level in that cell. VASP's energy of the relaxation that follows is added where an electron leaves, and subtracted where one arrives. A level that takes several electrons at once is the mean of its steps. These levels weren't converged in the cell's size or checked against measurements, and a d or f level can depend strongly on the functional from which G₀W₀ starts.", "host's_gap_eV": 1.3, "levels": {"(0/−1)": {"r²SCAN+rVV10's_level_as_percent_of_HSE06's_gap": 41, "G₀W₀'s_level_above_its_valence_band_eV": 0.49, "as_percent_of_its_gap": 37, "steps": [{"from_charge": 0, "to_charge": -1, "G₀W₀'s_level_with_the_atoms_held_eV": 0.62, "r²SCAN+rVV10's_relaxation_energy_eV": 0.05, "further_fall_to_the_orientation_as_found_eV": 0.08, "note": "That relaxation is to the final state as relaxed again from its copy nearest the initial structure. The further fall is probably an artefact of this supercell and its k-point. It enters the level as a relaxation does, since the larger supercell's change counts from the orientation as found."}]}, "(−1/−2)": {"r²SCAN+rVV10's_level_as_percent_of_HSE06's_gap": 75, "G₀W₀'s_level_above_its_valence_band_eV": 1.09, "as_percent_of_its_gap": 83, "steps": [{"from_charge": -2, "to_charge": -1, "G₀W₀'s_level_with_the_atoms_held_eV": 1.05, "r²SCAN+rVV10's_relaxation_energy_eV": 0.06, "change_in_a_larger_supercell_eV": -0.03}]}}}}, "HSE06": {"method": {"name": "HSE06 supercell at one k-point, with the atoms relaxed from where r²SCAN+rVV10 left them after a search in PBEsol, and also from where the other hybrid did, and corrected for its size, with r²SCAN+rVV10's changes of energy in a larger supercell of 114 atoms at four k-points", "program": "Our DFT code, after the semilocal runs in VASP 6.6.1, with our own scripts for the search, the relaxations and the size correction", "known_error": "As it's run here, against 45 measured levels of 3d metals on a site (19 in Si or Ge), this method was 0.18 eV off on average, or 16% of the gap (101% at worst), where guessing mid-gap is 24% off. Any that it didn't find in the gap (7) count as at its edge. That missed our pass mark, since it often mistook the change from one guest to another. As it's run here, 30 levels of 3d metals were 0.18 eV from measured ones on average, or 21% of their mean depth. Any that it didn't find in the gap (5) count as at its edge. The tests of the method as it's run here weren't blind: the calculation, and our rules for which values count, were refined after results on those cases had been seen, though nothing was fitted to them."}, "values": {"host_band_gap_eV": 1.41, "stable_charges": [1, 0, -1, -2], "transition_levels": [{"charges": "+1/0", "above_valence_band_eV": 0.18, "below_conduction_band_eV": 1.23}, {"charges": "0/-1", "above_valence_band_eV": 0.5, "below_conduction_band_eV": 0.91}, {"charges": "-1/-2", "above_valence_band_eV": 0.93, "below_conduction_band_eV": 0.48}], "capture_of_a_carrier": {"check_of_the_relaxation_energy": {"method": "r²SCAN+rVV10 in VASP, on its own structures, corrected for each cell's size", "in_the_first_supercell_at_one_k_point_eV": 0.05, "in_114_atoms_with_four_k_points_eV": 0.03}, "charge_before": 0, "captures": "electron", "zero_phonon_line_eV": 0.91, "relaxation_energy_eV": 0.03, "mean_phonon_energy_meV": null, "huang_rhys_factor": null, "classical_barrier_to_nonradiative_capture_eV": null, "emission_peak_if_radiative_eV": 0.88, "emission_width_at_300_K_eV": 0.09}}}, "DD-RSH-CAM": {"method": {"name": "DD-RSH-CAM supercell at one k-point, with the atoms relaxed from where r²SCAN+rVV10 left them after a search in PBEsol, and also from where the other hybrid did, and corrected for its size, with r²SCAN+rVV10's changes of energy in a larger supercell of 114 atoms at four k-points", "program": "Our DFT code, after the semilocal runs in VASP 6.6.1, with our own scripts for the search, the relaxations and the size correction", "known_error": "As it's run here, against 42 measured levels of 3d metals on a site (19 in Si or Ge), this method was 0.23 eV off on average, or 19% of the gap (89% at worst), where guessing mid-gap is 24% off. Any that it didn't find in the gap (7) count as at its edge. That missed our pass mark, since it often mistook the change from one guest to another. It gave no value for 3 more. As it's run here, 27 levels of 3d metals were 0.44 eV from measured ones on average, or 51% of their mean depth. We count that as a miss. Any that it didn't find in the gap (7) count as at its edge. It gave no value for 3 more, which may be the harder ones. The tests of the method as it's run here weren't blind: the calculation, and our rules for which values count, were refined after results on those cases had been seen, though nothing was fitted to them."}, "values": {"host_band_gap_eV": 1.38, "stable_charges": [0, -1, -2, -3], "transition_levels": [{"charges": "0/-1", "above_valence_band_eV": 0.43, "below_conduction_band_eV": 0.96}, {"charges": "-1/-2", "above_valence_band_eV": 0.91, "below_conduction_band_eV": 0.47}, {"charges": "-2/-3", "above_valence_band_eV": 1.27, "below_conduction_band_eV": 0.12}]}}}, "agreement": "The functionals r²SCAN+rVV10, HSE06 and DD-RSH-CAM agree that this defect can turn negative (an acceptor level), but not on whether it can also turn positive (a donor level): in r²SCAN+rVV10 and HSE06 it is stable at a charge of +1, 0, −1 and −2; in DD-RSH-CAM at 0, −1, −2 and −3. A level counts here however deep it is, and needn't dope the crystal. Of the levels that can be compared, (0/−1) differs most: r²SCAN+rVV10, HSE06 and DD-RSH-CAM put it 41%, 35% and 31% of the way up their gaps, and differ by 10% of the gap. These results aren't independent: the hybrids start from r²SCAN+rVV10's structures and spins, or from each other's, and try no other charge, and r²SCAN+rVV10 takes HSE06's band edges. At a charge of 0 the two hybrids ended in different structures. Each tried the other's only where its notes say so, and no value of r²SCAN+rVV10's comes from either. At a charge of +1 their spins differ, with a net moment of 3 μB in r²SCAN+rVV10, 3 μB in HSE06 and 1 μB in DD-RSH-CAM. At a charge of 0 their spins differ, with a net moment of 0 μB in r²SCAN+rVV10, 0 μB in HSE06 and 2 μB in DD-RSH-CAM. At a charge of −1 their spins differ, with a net moment of 1 μB in r²SCAN+rVV10, 1 μB in HSE06 and 5 μB in DD-RSH-CAM. At a charge of −2 their spins differ, with a net moment of 0 μB in r²SCAN+rVV10, 0 μB in HSE06 and 2 μB in DD-RSH-CAM. At a charge of −3 their spins differ, with a net moment of 1 μB in r²SCAN+rVV10, 1 μB in HSE06 and 3 μB in DD-RSH-CAM.", "formation_energy_from_the_elements_in_mid_gap": {"about": "The guest comes from its element at 0 K, and any atom that it replaces returns to its own, so no compound limits their chemical potentials. The Fermi level is in the middle of HSE06's gap, and each method has its own lowest charge there. The elements have r²SCAN's structures and magnetic orders in each method, but for weak moments and moves worth under 0.05 eV, and any change that r²SCAN found in a larger supercell is added in each. Unless it's noted otherwise, the r²SCAN and rev-vdW-DF2 values are VASP's, shifted by our DFT code's difference from it on single points in r²SCAN. The HSE06 value comes from the same code and supercells as its levels, with no dispersion forces. The rev-vdW-DF2 value comes from single points in VASP on r²SCAN's structures and spins, at each charge within 0.5 eV of the lowest in r²SCAN. HSE06's and rev-vdW-DF2's formation energies haven't been checked against measurements. HSE06's value rests on elemental Mo and Ni, and a hybrid is poorly suited to a magnetic metal.", "r²SCAN+rVV10": {"program": "VASP, shifted towards our DFT code", "charge": -1, "energy_eV": 3.76}, "HSE06": {"program": "our DFT code", "charge": -1, "energy_eV": 3.74, "by_charge_with_fermi_level_at_valence_band_top_eV": {"+1": 3.77, "0": 3.95, "−1": 4.45, "−2": 5.38}}, "rev-vdW-DF2": {"program": "VASP, shifted towards our DFT code", "charge": -1, "energy_eV": 3.62}, "agreement": {"on_the_sign": "they agree", "spread_eV": 0.14, "spread_as_percent_of_the_mean_size": 4}}, "explaining_quantities": {"about": "These are for the first supercell, and the charges that came out stable, except those whose energy is only an estimate. Each functional relaxes from the last one's structure, and stops once it's predicted to gain under 8 meV more (16 in r²SCAN, after its first step), so distances may be a few hundredths of an Å off its own minimum, or still the last one's. One k-point can split bonds that should be equal, by as much as 6% for a soft centre in a narrow gap, and so a splitting of that size doesn't show a real distortion. A guest's move off its site may be false too. Orbitals are Kohn–Sham ones at the supercell's one k-point, which misses the band edges, and count from that functional's own valence-band top with no correction for the cell's charge, so they aren't transition levels. The nearest atoms needn't all be bonded.", "host_band_edges_on_r²SCAN+rVV10's_structure_with_the_mean_potentials_aligned": {"r²SCAN+rVV10": {"valence_band_top_eV": 0.0, "conduction_band_bottom_eV": 0.98}, "HSE06": {"valence_band_top_eV": -0.24, "conduction_band_bottom_eV": 1.15}}, "host_static_permittivity_in_r²SCAN_principal_values": [6.8, 16.4, 16.4], "r²SCAN+rVV10": {"moments_and_shares": "within VASP's atomic spheres", "nearest_atoms_of_the_replaced_atom_Å": {"Se": [2.52, 2.52, 2.53, 2.53, 2.53, 2.53]}, "by_charge": {"+1": {"no_atom_moved_in_this_functional": true, "nearest_atoms_Å": {"Se": [2.35, 2.36, 2.37, 2.39, 2.59, 2.82]}, "guest_off_its_site_Å": 0.34, "largest_move_of_a_host_atom_Å": 0.18, "the_cell's_moment_μB": 3, "moment_on_the_guest_μB": 0.39, "highest_filled_orbital": {"eV": -0.27, "percent_on_the_guest": 3}, "lowest_empty_orbital": {"eV": 0.07, "percent_on_the_guest": 12}}, "0": {"no_atom_moved_in_this_functional": true, "nearest_atoms_Å": {"Se": [2.32, 2.33, 2.35, 2.36, 2.46], "Mo": [2.87, 2.88]}, "guest_off_its_site_Å": 0.62, "largest_move_of_a_host_atom_Å": 0.45, "the_cell's_moment_μB": 0, "highest_filled_orbital": {"eV": -0.01, "percent_on_the_guest": 4}, "lowest_empty_orbital": {"eV": 0.34, "percent_on_the_guest": 6}}, "-1": {"nearest_atoms_Å": {"Se": [2.31, 2.33, 2.33, 2.34, 2.5], "Mo": [2.85, 2.88]}, "guest_off_its_site_Å": 0.64, "largest_move_of_a_host_atom_Å": 0.4, "the_cell's_moment_μB": 1, "moment_on_the_guest_μB": 0.06, "highest_filled_orbital": {"eV": 0.42, "percent_on_the_guest": 6}, "lowest_empty_orbital": {"eV": 0.73, "percent_on_the_guest": 8}}, "-2": {"no_atom_moved_in_this_functional": true, "nearest_atoms_Å": {"Se": [2.3, 2.32, 2.32, 2.33, 2.49], "Mo": [2.83, 2.85]}, "guest_off_its_site_Å": 0.7, "largest_move_of_a_host_atom_Å": 0.48, "the_cell's_moment_μB": 0, "highest_filled_orbital": {"eV": 0.72, "percent_on_the_guest": 6}, "lowest_empty_orbital": {"eV": 1.12, "percent_on_the_guest": 16}}}}, "HSE06": {"moments_and_shares": "Hirshfeld's and Voronoi's, in our DFT code", "nearest_atoms_of_the_replaced_atom_Å": {"Se": [2.51, 2.51, 2.51, 2.51, 2.52, 2.52]}, "by_charge": {"+1": {"nearest_atoms_Å": {"Se": [2.33, 2.35, 2.35, 2.37, 2.63, 2.89]}, "guest_off_its_site_Å": 0.42, "largest_move_of_a_host_atom_Å": 0.19, "the_cell's_moment_μB": 3, "moment_on_the_guest_μB": 0.32, "highest_filled_orbital": {"eV": -0.31, "percent_on_the_guest": 0}, "lowest_empty_orbital": {"eV": 0.42, "percent_on_the_guest": 9}}, "0": {"nearest_atoms_Å": {"Se": [2.31, 2.32, 2.34, 2.34, 2.48], "Mo": [2.87, 2.88]}, "guest_off_its_site_Å": 0.62, "largest_move_of_a_host_atom_Å": 0.41, "the_cell's_moment_μB": 0, "highest_filled_orbital": {"eV": -0.1, "percent_on_the_guest": 3}, "lowest_empty_orbital": {"eV": 0.88, "percent_on_the_guest": 4}}, "-1": {"nearest_atoms_Å": {"Se": [2.3, 2.31, 2.32, 2.33, 2.5], "Mo": [2.85]}, "guest_off_its_site_Å": 0.64, "largest_move_of_a_host_atom_Å": 0.39, "the_cell's_moment_μB": 1, "moment_on_the_guest_μB": 0.17, "highest_filled_orbital": {"eV": 0.31, "percent_on_the_guest": 4}, "lowest_empty_orbital": {"eV": 1.2, "percent_on_the_guest": 7}}, "-2": {"nearest_atoms_Å": {"Se": [2.29, 2.31, 2.31, 2.32, 2.51], "Mo": [2.85, 2.86]}, "guest_off_its_site_Å": 0.66, "largest_move_of_a_host_atom_Å": 0.43, "the_cell's_moment_μB": 0, "highest_filled_orbital": {"eV": 0.72, "percent_on_the_guest": 6}, "lowest_empty_orbital": {"eV": 1.59, "percent_on_the_guest": 6}}}}, "DD-RSH-CAM": {"moments_and_shares": "Hirshfeld's and Voronoi's, in our DFT code", "nearest_atoms_of_the_replaced_atom_Å": {"Se": [2.51, 2.51, 2.52, 2.52, 2.52, 2.52]}, "by_charge": {"0": {"nearest_atoms_Å": {"Se": [2.49, 2.5, 2.5, 2.64, 2.66, 2.66]}, "guest_off_its_site_Å": 0.19, "largest_move_of_a_host_atom_Å": 0.14, "the_cell's_moment_μB": 2, "moment_on_the_guest_μB": 1.67, "highest_filled_orbital": {"eV": -0.14, "percent_on_the_guest": 5}, "lowest_empty_orbital": {"eV": 0.61, "percent_on_the_guest": 4}}, "-1": {"nearest_atoms_Å": {"Se": [2.54, 2.54, 2.54, 2.57, 2.57, 2.57]}, "guest_off_its_site_Å": 0.05, "largest_move_of_a_host_atom_Å": 0.08, "the_cell's_moment_μB": 5, "moment_on_the_guest_μB": 1.75, "highest_filled_orbital": {"eV": 0.19, "percent_on_the_guest": 3}, "lowest_empty_orbital": {"eV": 1.06, "percent_on_the_guest": 4}}, "-2": {"nearest_atoms_Å": {"Se": [2.43, 2.47, 2.52, 2.54, 2.55], "Mo": [3.08]}, "guest_off_its_site_Å": 0.42, "largest_move_of_a_host_atom_Å": 0.24, "the_cell's_moment_μB": 2, "moment_on_the_guest_μB": 1.66, "highest_filled_orbital": {"eV": 0.58, "percent_on_the_guest": 3}, "lowest_empty_orbital": {"eV": 1.4, "percent_on_the_guest": 2}}, "-3": {"nearest_atoms_Å": {"Se": [2.43, 2.43, 2.49, 2.51, 2.54], "Mo": [3.05]}, "guest_off_its_site_Å": 0.43, "largest_move_of_a_host_atom_Å": 0.22, "the_cell's_moment_μB": 3, "moment_on_the_guest_μB": 1.65, "highest_filled_orbital": {"eV": 0.86, "percent_on_the_guest": 3}, "lowest_empty_orbital": {"eV": 1.54, "percent_on_the_guest": 0}}}}}, "structure": {"host": {"relaxed_in": "r²SCAN+rVV10", "relaxed_by": "our DFT code", "cell": {"a": 3.305, "c": 13.093}, "sites": [["Mo", "2c", "1/3", "2/3", 0.25], ["Se", "4f", "1/3", "2/3", 0.6234]], "starting_structure": "a calculated one from the Materials Project"}, "defect_in_r²SCAN+rVV10": {"supercell_vectors_Å": [[9.916, 0.0, 0.0], [4.958, 8.588, 0.0], [0.0, 0.0, 13.093]], "the_16_nearest_atoms_from_the_guest_by_charge_Å": {"+1": [["Se", -1.67, -0.58, -1.55], ["Se", -1.62, -0.55, 1.63], ["Se", 1.67, -0.62, -1.57], ["Se", 1.63, -0.59, 1.65], ["Se", -0.04, 2.14, -1.44], ["Se", -0.04, 2.26, 1.68], ["Mo", -1.7, -2.53, 0.05], ["Mo", 1.69, -2.54, 0.05], ["Mo", 3.34, 0.37, 0.06], ["Mo", -3.39, 0.39, 0.06], ["Mo", 1.66, 3.26, 0.08], ["Mo", -1.72, 3.28, 0.08], ["Se", -0.01, -3.44, -1.6], ["Se", -0.01, -3.43, 1.71], ["Se", 3.28, 2.28, -1.59], ["Se", -3.33, 2.29, -1.6]], "0": [["Se", 1.25, -1.3, -1.47], ["Se", -0.49, 1.73, -1.47], ["Se", 1.05, -1.25, 1.7], ["Se", -0.54, 1.54, 1.7], ["Se", -1.9, -1.12, -1.08], ["Mo", 1.16, 2.62, 0.18], ["Mo", 2.85, -0.32, 0.18], ["Se", -2.34, -1.37, 2.11], ["Mo", -2.23, 2.69, 0.21], ["Mo", 1.22, -3.3, 0.21], ["Se", 2.84, 1.63, -1.44], ["Se", 2.79, 1.6, 1.85], ["Mo", -3.83, -0.28, 0.32], ["Mo", -2.14, -3.21, 0.33], ["Se", -3.78, 1.57, -1.41], ["Se", -0.52, -4.09, -1.41]], "-1": [["Se", -1.76, -0.38, 1.45], ["Se", 1.73, -0.45, 1.49], ["Se", -1.58, -0.22, -1.7], ["Se", 1.55, -0.3, -1.73], ["Se", -0.07, 2.24, 1.1], ["Mo", 1.68, -2.29, -0.19], ["Mo", -1.75, -2.27, -0.21], ["Mo", 3.34, 0.59, -0.22], ["Se", -0.09, 2.67, -2.1], ["Mo", -3.44, 0.65, -0.23], ["Se", -0.05, -3.22, 1.42], ["Se", -0.04, -3.16, -1.86], ["Mo", 1.58, 3.49, -0.35], ["Mo", -1.76, 3.47, -0.36], ["Se", 3.21, 2.52, 1.37], ["Se", -3.35, 2.55, 1.39]], "-2": [["Se", -1.76, -0.33, 1.45], ["Se", -1.57, -0.18, -1.7], ["Se", 1.75, -0.37, 1.48], ["Se", 1.57, -0.21, -1.71], ["Se", -0.03, 2.25, 1.06], ["Mo", 1.73, -2.23, -0.19], ["Mo", -1.75, -2.24, -0.2], ["Se", -0.04, 2.7, -2.09], ["Se", -0.01, -3.15, 1.42], ["Mo", 3.38, 0.68, -0.22], ["Mo", -3.42, 0.71, -0.22], ["Se", 0.0, -3.09, -1.85], ["Mo", 1.64, 3.56, -0.34], ["Mo", -1.71, 3.53, -0.35], ["Se", 3.26, 2.6, 1.38], ["Se", -3.31, 2.62, 1.39]]}}}, "notes": {"on all the methods": ["Charges from +2 to −4 were calculated, in a supercell of 54 atoms whose images lie 9.9 Å apart. There, at one mean-value k-point, away from Γ, VASP relaxed 127 defect structures with PBEsol, and then, with r²SCAN+rVV10, the best at each charge that the defect held. A relaxation stops, often at its first step in the second functional, once it is predicted to gain under 4 meV more in the first or 8 meV in the second (16 after its first step), and that gain is counted. One that runs out of steps may have up to 50 meV left. The size correction (after Kumagai and Oba) uses a static permittivity of 6.8 to 16.4 by axis. That correction takes the crystal as uniform, and served for the search's comparisons of sites, structures and spins in PBEsol and r²SCAN+rVV10, and for relaxation energies. For the formation energies and levels it was then replaced, in each functional and supercell, by a like correction for a Gaussian charge in a stack of dielectric slabs, one for each layer, with 0.6 Å of vacuum between them and the same overall permittivities. That includes a dipole across the nearest gap between layers, whose size was matched to the far atoms' potentials. None of the tests against measurements used the slabs. Of the structures in PBEsol, 72 began from random distortions, at charges of +2, +1, 0, −1, −2 and −3. Where PBEsol left other forms near the best there, the lowest few were relaxed in r²SCAN+rVV10 too. Last, five in PBEsol began from the best structure of a nearby charge. That stage, with its finds carried to nearby charges, lowered the first supercell's own state by 0.08 eV at +1. Since the first supercell's size can decide between close structures, four more of them, at charges of +1, 0 and −2, were relaxed in r²SCAN+rVV10 in a larger one too. No clearly lower state came of that.", "Only the nearest neighbours are listed, so longer bonds may be left out.", "Every value leaves out spin–orbit coupling, which in r²SCAN+rVV10 hardly changes the host's gap.", "The host was relaxed with its symmetry kept. On a coarser k-mesh that both codes took, VASP's gap with the supercell's PAW files differs from our DFT code's in HSE06 by −0.001 eV (−0.1%), and in DD-RSH-CAM by +0.014 eV (+1.0%).", "DD-RSH-CAM's share of exact exchange comes from the electronic permittivity in r²SCAN, and wasn't made self-consistent. Fitted to the screening in the random-phase approximation on r²SCAN's bands, its inverse range is 1.35 Å⁻¹.", "The search can still miss a lower structure. In 91 settled defects of a random sample, twelve further random starting structures at each charge that they held lowered the least energy at some Fermi level by over 0.1 eV in 11, in r²SCAN's first supercell. The median of those falls was 0.4 eV (17% of the gap), and the largest 1.9 eV. Counting unstable charges too, 27 of 424 states fell by over 0.1 eV. This record's values include no such further random structures.", "At a charge of +1, the stage with random starts replaced the search's earlier state, for a gain of under 0.5 eV. That earlier state may not have gone on to any larger supercell or hybrid, where it could be the lower. ", "To scale any error here, 0.1 eV is 7.2% of this crystal's gap in HSE06. The tests and other runs of ours that the methods' notes cite mostly used earlier builds of the programs."], "on r²SCAN+rVV10": ["Aligned by the mean electrostatic potential, HSE06's valence-band top lies 0.24 eV below r²SCAN+rVV10's, and its conduction-band bottom 0.18 eV above r²SCAN+rVV10's, whose gap is 0.98 eV with the supercell's settings. Unless it is said below, a deep level stays put while those edges move, so its depth changes by that edge's shift.", "With r²SCAN+rVV10, VASP also relaxed the states that are stable or nearly so in a larger supercell, of 114 atoms whose images lie 14.4 Å apart, and corrected them likewise. That changed their energies by +0.45 eV at +2, +0.14 eV at +1, +0.12 eV at 0, +0.12 eV at −1 and +0.09 eV at −2. In that cell they and the perfect crystal were last relaxed with four k-points in place of one, which by itself changed their energies by up to 0.03 eV. But at +2 the run with four can't be used, as it didn't finish, moved the far atoms too or brought one of the defect's levels into a band. So the energy there is less sure, and takes that change from the nearest charge that has its own. The results include those changes, while the structures and the relaxation that follows a capture are the first cell's. Any other charge takes the change of the nearest one that was repeated. Counting from the valence-band top, the first cell alone gave (+1/0) at 0.26 eV; (0/−1) at 0.57 eV; (−1/−2) at 1.08 eV. A still larger cell might move the formation energy by up to as much again, either way.", "At a charge of −2, it has 5 Se at 2.30 to 2.49 Å, where Mo had 6 Se at 2.53 Å (of which 1 Se is now 3.42 Å away), and lies 0.7 Å off the site. At a charge of −1, with one unpaired electron and 59% of the atoms' spin on two Mo, it has 5 Se at 2.31 to 2.50 Å, where Mo had 6 Se at 2.53 Å (of which 1 Se is now 3.40 Å away), and lies 0.6 Å off the site. At a charge of 0, it has 5 Se at 2.32 to 2.46 Å, where Mo had 6 Se at 2.53 Å (of which 1 Se is now 3.43 Å away), and lies 0.6 Å off the site. At a charge of +1, with three unpaired electrons and 83% of the atoms' spin on four Mo, one Ni and two Se, it has 6 Se at 2.35 to 2.82 Å, where Mo had 6 Se at 2.53 Å, and lies 0.3 Å off the site.", "At a charge of 0 the defect can capture an electron from the conduction-band bottom, which frees 0.82 eV. The atoms then move, by 1.6 amu^½ Å in mass-weighted distance, and give 0.05 eV to phonons, so the emission peaks at 0.77 eV. They relax too little within the cell for the phonons' energy to be told from noise, but by a classical estimate the band is 0.12 eV wide at half its height at 300 K. As it came, that energy is 22 meV, for a Huang–Rhys factor of 2.2, which is only for information. The two states' parabolas cross 3.1 eV up, which is the classical barrier to capture without light. Any error in HSE06's gap passes into these energies. The two charges' structures weren't found in matching places and orientations, and copies that are alike in the crystal can differ in energy in this supercell at its one k-point. So the final state was relaxed again from its copy nearest the initial structure, and ended 0.08 eV higher. The forces lead towards that copy, so the relaxation and distance above are to it. This isn't the light of a transition within Ni's own d or f shells, which wasn't calculated. With so little relaxation the barrier can't be told from noise either. In our tests of an earlier version of this method in GaN, emission peaks were 0.15 to 0.9 eV too low, or 4 to 26% of its gap.", "Each layer's mean position in its plane was held, since in a supercell one defect can make whole layers slide, as it couldn't in a large crystal. Where Ni has a partly filled d or f shell, its levels are less sure, since r²SCAN misplaces such a shell. The spin isn't settled, since in the first supercell, with one unpaired electron the charge of +1 lies only about 0.08 eV higher than with three; and with four unpaired electrons the charge of 0 lies only about 0.08 eV higher than with none; and with three unpaired electrons the charge of −1 lies only about 0.12 eV higher than with one; and with two unpaired electrons the charge of −2 lies only about 0.09 eV higher than with none.", "With the Fermi level at the valence-band top, the formation energy is 8.24 eV at a charge of −4. By these runs that charge is never stable, and in a larger cell the defect may not keep it.", "At a charge of −3, where it isn't stable, the last carriers may be the band's own, which only so small a cell holds near the defect.", "The chemical potentials rest on energies at 0 K in r²SCAN+rVV10, by our DFT code, of the elements, the host and any competing phases, each relaxed within its symmetry and searched for lower magnetic states in small cells. Those phases were picked from lists of known and predicted crystals by earlier calculations and learned potentials' estimates, so one may have been missed. Unmeasured cells that seem to be only the host with a little of the guest weren't counted.", "The formation energy depends only on the difference between the two chemical potentials, and other pairs may give the same."], "on HSE06": ["Our DFT code then relaxed the perfect cell and 19 of the defect's structures in HSE06, on the same lattice but without dispersion forces. The perfect cell's atoms moved by up to 0.02 Å, which gained 0.16 eV, and the defect's structures were given the same moves beforehand. The valence-band top and the gap of 1.41 eV are HSE06's by our DFT code for the crystal's own cell, whose atoms were relaxed likewise, but on a k-mesh and with its symmetry kept. That widened the gap by 0.02 eV.", "At each structure's end our DFT code searched for a lower electronic state, with the net spin free. The atoms were held in that search, so it can miss a state that is lower only once they have moved. At a charge of +2 that search didn't finish. At a charge of 0 the state that counts is that search's, with opposed moments and no net spin, and lies 0.09 eV below the state with no net spin from which the search began, which is part of its gain on relaxing. At a charge of −2 the state that counts is that search's, with opposed moments and no net spin, and lies 0.05 eV below the state with no net spin from which the search began, which is part of its gain on relaxing. At a charge of −4 it found a state 0.34 eV lower, with a net moment of 2.0 μB, which isn't counted, since the host's atoms take moments in it.", "At a charge of +1 the defect was also relaxed from the structure and spin that it has in DD-RSH-CAM, which gave no clearly lower state that it holds tightly. At a charge of 0 the defect was also relaxed from the structure and spin that it has in DD-RSH-CAM, which gave no clearly lower state that it holds tightly. At a charge of −1 the defect was also relaxed from the structure and spin that it has in DD-RSH-CAM, which gave no clearly lower state that it holds tightly. At a charge of −2 the defect was also relaxed from the structure and spin that it has in DD-RSH-CAM, which gave no clearly lower state that it holds tightly. At a charge of −3 the defect was also relaxed from the structure and spin that it has in DD-RSH-CAM, which gave no clearly lower state that it holds tightly.", "With r²SCAN+rVV10, VASP also relaxed the states that are stable or nearly so in a larger supercell, of 114 atoms whose images lie 14.4 Å apart, and corrected them likewise. That changed their energies by +0.45 eV at +2, +0.14 eV at +1, +0.12 eV at 0, +0.12 eV at −1 and +0.09 eV at −2. In that cell they and the perfect crystal were last relaxed with four k-points in place of one, which by itself changed their energies by up to 0.03 eV. But at +2 the run with four can't be used, as it didn't finish, moved the far atoms too or brought one of the defect's levels into a band. So the energy there is less sure, and takes that change from the nearest charge that has its own. HSE06 wasn't run in that cell, and its energies at those charges are given the same changes. Any other charge takes the change of the nearest one that was repeated.", "As the Fermi level rises through the gap, the defect's charge goes from +1 to 0, then −1, then −2. (+1/0) lies 0.18 eV above the valence-band top and 1.23 eV below the conduction-band bottom. (0/−1) lies 0.50 eV above the valence-band top and 0.91 eV below the conduction-band bottom. (−1/−2) lies 0.93 eV above the valence-band top and 0.48 eV below the conduction-band bottom.", "Counting from the valence-band top, the study from r²SCAN+rVV10's energies, in HSE06's gap of 1.39 eV on r²SCAN's structure, has (+1/0) at 0.25 eV; (0/−1) at 0.57 eV; (−1/−2) at 1.05 eV.", "At a charge of −2, it has 5 Se at 2.29 to 2.51 Å, where Mo had 6 Se at 2.51 Å (of which 1 Se is now 3.39 Å away), and lies 0.7 Å off the site. At a charge of −1, with one unpaired electron and 77% of the atoms' spin on four Mo and one Ni, it has 5 Se at 2.30 to 2.50 Å, where Mo had 6 Se at 2.51 Å (of which 1 Se is now 3.39 Å away), and lies 0.6 Å off the site. At a charge of 0, it has 5 Se at 2.31 to 2.48 Å, where Mo had 6 Se at 2.51 Å (of which 1 Se is now 3.42 Å away), and lies 0.6 Å off the site. At a charge of +1, with three unpaired electrons and 81% of the atoms' spin on four Mo, two Se and one Ni, it has 5 Se at 2.33 to 2.63 Å, where Mo had 6 Se at 2.51 Å (of which 1 Se is now 2.89 Å away), and lies 0.4 Å off the site.", "The defect's own relaxation in HSE06 gained 0.00 eV at +2, 0.04 eV at +1, 0.10 eV at 0, 0.01 eV at −1, 0.06 eV at −2, 0.04 eV at −3 and 0.02 eV at −4.", "At a charge of 0 the defect can capture an electron from the conduction-band bottom, which frees 0.91 eV. The atoms then move, by 1.4 amu^½ Å in mass-weighted distance, and give 0.03 eV to phonons, so the emission peaks at 0.88 eV. They relax too little within the cell for the phonons' energy to be told from noise, but by a classical estimate the band is 0.09 eV wide at half its height at 300 K. As it came, that energy is 25 meV, for a Huang–Rhys factor of 1.2, which is only for information. The two states' parabolas cross 6.7 eV up, which is the classical barrier to capture without light. Any error in HSE06's gap passes into these energies. The two charges' structures weren't found in matching places and orientations, and copies that are alike in the crystal can differ in energy in this supercell at its one k-point. So the final state was relaxed again from its copy nearest the initial structure, and ended 0.07 eV higher. The forces lead towards that copy, so the relaxation and distance above are to it. This isn't the light of a transition within Ni's own d or f shells, which wasn't calculated. With so little relaxation the barrier can't be told from noise either. This hybrid's light, as it's calculated here, wasn't checked against measurement.", "Each layer's mean position in its plane was held, since in a supercell one defect can make whole layers slide, as it couldn't in a large crystal. Where Ni has a partly filled d or f shell, its levels are less sure, since its starting structures and spins come from semilocal functionals, and a hybrid too can misplace such a shell.", "The search can miss holes that are trapped on separate anions, and the hybrid was given a further start for them only where its notes say so, on one choice of atoms. So a state with several holes may lie lower than any here, by some tenths of an eV or more, which would move or add levels on the valence band's side."], "on DD-RSH-CAM": ["Our DFT code then relaxed the perfect cell and 18 of the defect's structures in DD-RSH-CAM, on the same lattice but without dispersion forces. The perfect cell's atoms moved by up to 0.02 Å, which gained 0.14 eV, and the defect's structures were given the same moves beforehand. The valence-band top and the gap of 1.38 eV are DD-RSH-CAM's by our DFT code for the crystal's own cell, whose atoms were relaxed likewise, but on a k-mesh and with its symmetry kept. That widened the gap by 0.02 eV. DD-RSH-CAM's share of exact exchange falls from 100% at short range to 8% at long range, which is the inverse of the crystal's electronic permittivity, and is half way between at 0.4 Å. Where a band edge is made of d levels whose shell isn't full, DD-RSH-CAM's gap can be far too wide: by 1 to 3 eV in the monoxides from MnO to NiO (Liu et al., 2020, J. Phys.: Condens. Matter 32, 015502). In our tests it is 0.7 eV too wide in TiO₂, whose shell is empty, and in LiCoO₂, whose cobalt has no moment, it is 6.5 eV where HSE06 gives 4.2.", "The study in r²SCAN doesn't give −3 as a stable charge. In the hybrid, our test of the orbitals doesn't show the last carriers there to be the band's own. They may still lie largely on the host's atoms, so that charge is less sure.", "At each structure's end our DFT code searched for a lower electronic state, with the net spin free. The atoms were held in that search, so it can miss a state that is lower only once they have moved. At a charge of +2 it found a state 0.73 eV lower, with a net moment of 0.0 μB, which isn't counted, since the host's atoms take moments in it. At a charge of −2 the state that counts is that search's, with two unpaired electrons, and lies 1.31 eV below the state with no net spin from which the search began, which is part of its gain on relaxing. At a charge of −3 the state that counts is that search's, with three unpaired electrons, and lies 0.05 eV below the state with one unpaired electron from which the search began, which is part of its gain on relaxing. At a charge of −4 it found a state 1.08 eV lower, with a net moment of 2.0 μB, which isn't counted, since the host's atoms take moments in it.", "At a charge of 0 the defect was also relaxed from the structure and spin that it has in HSE06, which gave no clearly lower state that it holds tightly. At a charge of −1 the defect was also relaxed from the structure and spin that it has in HSE06, which gave no clearly lower state that it holds tightly. At a charge of −2 the defect was also relaxed from the structure and spin that it has in HSE06, which gave no clearly lower state that it holds tightly. At a charge of −3 the defect was also relaxed from the structure and spin that it has in HSE06, which gave no clearly lower state that it holds tightly.", "With r²SCAN+rVV10, VASP also relaxed the states that are stable or nearly so in a larger supercell, of 114 atoms whose images lie 14.4 Å apart, and corrected them likewise. That changed their energies by +0.45 eV at +2, +0.14 eV at +1, +0.12 eV at 0, +0.12 eV at −1 and +0.09 eV at −2. In that cell they and the perfect crystal were last relaxed with four k-points in place of one, which by itself changed their energies by up to 0.03 eV. But at +2 the run with four can't be used, as it didn't finish, moved the far atoms too or brought one of the defect's levels into a band. So the energy there is less sure, and takes that change from the nearest charge that has its own. DD-RSH-CAM wasn't run in that cell, and its energies at those charges are given the same changes. Any other charge takes the change of the nearest one that was repeated.", "As the Fermi level rises through the gap, the defect's charge goes from 0 to −1, then −2, then −3. (0/−1) lies 0.43 eV above the valence-band top and 0.96 eV below the conduction-band bottom. (−1/−2) lies 0.91 eV above the valence-band top and 0.47 eV below the conduction-band bottom. (−2/−3) lies 1.27 eV above the valence-band top and 0.12 eV below the conduction-band bottom. No positive state was found to be stable in the gap (though +1 misses by under 0.01 eV).", "Counting from the valence-band top, the study from r²SCAN+rVV10's energies, in HSE06's gap of 1.4 eV, has (+1/0) at 0.25 eV; (0/−1) at 0.57 eV; (−1/−2) at 1.05 eV. That puts (+1/0) 1.14 eV, (0/−1) 0.82 eV and (−1/−2) 0.34 eV below HSE06's conduction-band bottom.", "At a charge of −2, with two unpaired electrons and 38% of the atoms' spin on one Ni, it has 5 Se at 2.43 to 2.55 Å, where Mo had 6 Se at 2.51 Å (of which 1 Se is now 3.14 Å away), and lies 0.4 Å off the site. At a charge of −1, with five unpaired electrons and 33% of the atoms' spin on one Ni, it has 6 Se at 2.54 to 2.57 Å, where Mo had 6 Se at 2.51 Å. At a charge of −3, with three unpaired electrons and 36% of the atoms' spin on one Ni, it has 5 Se at 2.43 to 2.54 Å, where Mo had 6 Se at 2.51 Å (of which 1 Se is now 3.17 Å away), and lies 0.4 Å off the site. At a charge of 0, with two unpaired electrons and 40% of the atoms' spin on one Ni, it has 6 Se at 2.49 to 2.66 Å, where Mo had 6 Se at 2.51 Å.", "The defect's own relaxation in DD-RSH-CAM gained 0.07 eV at +2, 0.40 eV at +1, 0.83 eV at 0, 0.18 eV at −1, 1.36 eV at −2, 0.74 eV at −3 and 0.12 eV at −4.", "Each layer's mean position in its plane was held, since in a supercell one defect can make whole layers slide, as it couldn't in a large crystal. Where Ni has a partly filled d or f shell, its levels are less sure, since its starting structures and spins come from semilocal functionals, and a hybrid too can misplace such a shell. That near the conduction-band bottom, and at so high a charge, (−2/−3) may not lie in the gap at all, given the error of the correction for the cell's size."]}, "run_times": ["HSE06 single point, with a search for lower states, in our DFT code, 2 runs (54 atoms): 895 to 1,638 s each on 8 vCPUs (Intel Xeon).", "HSE06 relaxation, with a search for lower states, in our DFT code, 21 runs (54 atoms): 310 to 7,092 s each on 8 vCPUs (AMD EPYC, Intel Xeon).", "HSE06 band edges of the host in our DFT code, 2 runs (6 atoms): 7 to 11 s each on 16 vCPUs (Intel Xeon).", "HSE06 relaxation of the host's own cell in our DFT code (6 atoms): 10 s on 8 vCPUs (AMD EPYC).", "DD-RSH-CAM single point, with a search for lower states, in our DFT code (54 atoms): 502 s on 8 vCPUs (AMD EPYC).", "DD-RSH-CAM relaxation, with a search for lower states, in our DFT code, 19 runs (54 atoms): 480 to 19,793 s each on 8 vCPUs (AMD EPYC, Intel Xeon).", "DD-RSH-CAM band edges of the host in our DFT code, 2 runs (6 atoms): 12 to 14 s each on 16 vCPUs (Intel Xeon).", "DD-RSH-CAM relaxation of the host's own cell in our DFT code (6 atoms): 13 s on 8 vCPUs (AMD EPYC).", "HSE06 single point of a reference in our DFT code, 2 runs (1 atoms): 25 to 94 s each on 8 vCPUs (AMD EPYC).", "r²SCAN+rVV10 single point, with a search for lower states, in our DFT code, 5 runs (54 atoms): 221 to 1,001 s each on 8 vCPUs (Intel Xeon).", "r²SCAN+rVV10 single point of a reference in our DFT code, 2 runs (1 atoms): 5 s each on 8 vCPUs (AMD EPYC).", "G₀W₀ of the host in our DFT code (6 atoms): 20 s on 16 vCPUs (AMD EPYC).", "G₀W₀ of a doped supercell in our DFT code, 2 runs (54 atoms): 206 to 291 s each on 16 vCPUs (Intel Xeon)."]}